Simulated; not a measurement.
{"series": "Capture at the levels of Be_Al–C_N in wurtzite AlN", "what_changes": "the charge", "about": "These values are gathered from the members' own records, and the series may have further members that aren't given here. A pair of members is compared in the methods that have both. The methods disagree on it if two put it in opposite orders, each by more than any stated margin, and it's otherwise too close to tell if one is within that margin. Signs are counted likewise. A percentage is null where the mean size is within the margin. Agreement between methods doesn't show that they're right.", "quantities": [{"quantity": "the level above the valence band, in eV", "methods_and_checks": ["DFT, in supercells of 120 to 224 sites, with the screened hybrid HSE06, r²SCAN with 1/ε∞ of exact exchange (DD-r²SCAN), the middle-range hybrid HISS and plain r²SCAN. Each has its own band edges and its own curves, along the line between the two charges' minima. A small v is a vacancy. HSE06's levels passed their lab check, missing 55 measured ones, mostly in Si, Ge and GaN, by 0.13 eV on average (10% of the gap), while HISS's and r²SCAN's failed it. HSE06's differences within a host missed by 0.14 eV, nearly their own mean size, its only three in oxides were about 0.4 eV too shallow, and no gate oxide or silicon nitride was checked."], "members": [{"member": "(0/-1)", "note": "Its own record has further notes.", "HSE06": 1.75, "DD-r²SCAN": 2.12, "HISS": 2.17, "r²SCAN": 1.17}, {"member": "(-1/-2)", "note": "Its own record has further notes.", "HSE06": 2.86, "DD-r²SCAN": 3.48, "HISS": 3.45, "r²SCAN": 2.37}], "agreement": {"margin": 0.03, "all methods": {"on_each_member's_sign": {"disagree": 0}, "on_each_pair's_order": {"disagree": 0}}, "DD-r²SCAN against HSE06": {"on_each_member's_sign": {"disagree": 0}, "on_each_pair's_order": {"disagree": 0}, "mean_difference": 0.495, "mean_absolute_difference_as_percent_of_the_mean_size": 21.5, "mean_absolute_difference_in_changes_between_members_as_percent_of_their_mean_size": 22.5}, "HISS against HSE06": {"on_each_member's_sign": {"disagree": 0}, "on_each_pair's_order": {"disagree": 0}, "mean_difference": 0.505, "mean_absolute_difference_as_percent_of_the_mean_size": 21.9, "mean_absolute_difference_in_changes_between_members_as_percent_of_their_mean_size": 15.3}, "r²SCAN against HSE06": {"on_each_member's_sign": {"disagree": 0}, "on_each_pair's_order": {"disagree": 0}, "mean_difference": -0.535, "mean_absolute_difference_as_percent_of_the_mean_size": 23.2, "mean_absolute_difference_in_changes_between_members_as_percent_of_their_mean_size": 8.1}}}, {"quantity": "the mean of the two charges' relaxation energies, in eV", "methods_and_checks": ["DFT, in supercells of 120 to 224 sites, with the screened hybrid HSE06, r²SCAN with 1/ε∞ of exact exchange (DD-r²SCAN), the middle-range hybrid HISS and plain r²SCAN. Each has its own band edges and its own curves, along the line between the two charges' minima. A small v is a vacancy. These missed their lab check: 20 in HSE06, mostly in GaN, were too large by 0.17 eV on average (53% of their mean), as an offset and not a factor, though changes within a host were good to 28%."], "members": [{"member": "(0/-1)", "note": "Its own record has further notes.", "HSE06": 0.85, "DD-r²SCAN": 0.89, "HISS": 0.94, "r²SCAN": 0.75}, {"member": "(-1/-2)", "note": "Its own record has further notes.", "HSE06": 1.08, "DD-r²SCAN": 1.16, "HISS": 1.21, "r²SCAN": 1.03}], "agreement": {"margin": 0.03, "all methods": {"on_each_member's_sign": {"disagree": 0}, "on_each_pair's_order": {"disagree": 0}}, "DD-r²SCAN against HSE06": {"on_each_member's_sign": {"disagree": 0}, "on_each_pair's_order": {"disagree": 0}, "mean_difference": 0.06, "mean_absolute_difference_as_percent_of_the_mean_size": 6.2, "mean_absolute_difference_in_changes_between_members_as_percent_of_their_mean_size": 17.4}, "HISS against HSE06": {"on_each_member's_sign": {"disagree": 0}, "on_each_pair's_order": {"disagree": 0}, "mean_difference": 0.11, "mean_absolute_difference_as_percent_of_the_mean_size": 11.4, "mean_absolute_difference_in_changes_between_members_as_percent_of_their_mean_size": 17.4}, "r²SCAN against HSE06": {"on_each_member's_sign": {"disagree": 0}, "on_each_pair's_order": {"disagree": 0}, "mean_difference": -0.075, "mean_absolute_difference_as_percent_of_the_mean_size": 7.8, "mean_absolute_difference_in_changes_between_members_as_percent_of_their_mean_size": 21.7}}}, {"quantity": "the classical barrier to capturing a hole, in eV, where the level is in the gap and the curves give one under 2.5", "methods_and_checks": ["DFT, in supercells of 120 to 224 sites, with the screened hybrid HSE06, r²SCAN with 1/ε∞ of exact exchange (DD-r²SCAN), the middle-range hybrid HISS and plain r²SCAN. Each has its own band edges and its own curves, along the line between the two charges' minima. A small v is a vacancy. These missed their lab check: half of 16 in HSE06 were 0.12 to 2.3 eV where the measured activation energy is under 0.09, so a high one doesn't show that the real capture is slow."], "members": [{"member": "(0/-1)", "note": "Its own record has further notes. HSE06's, DD-r²SCAN's and HISS's rest on an extended curve.", "r²SCAN": 0.09}, {"member": "(-1/-2)", "note": "Its own record has further notes. HSE06's, DD-r²SCAN's, HISS's and r²SCAN's rest on an extended curve."}]}]}